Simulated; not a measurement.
{"material": "P4/mbm Ta₃B₂(100) on Fm-3m HoAs(100)", "family": "joints between two conductors", "design": {"substrate": "HoAs", "film": "Ta3B2", "fit": 1}, "method": "One abrupt interface between two stoichiometric slabs in vacuum, at 0 K, with the film strained to the substrate. Indices are on the axes of each space group's standard setting. Each crystal was relaxed beforehand in r²SCAN+rVV10 in VASP. The learned potential PET-MAD ranked its faces and endings, and with D3 chose the arrangement, and but for magnetic metals and some other magnets set the film's thinning and inner displacements and each slab's far face, which DFT holds as they are. r²SCAN+rVV10 in our DFT code (PAW, 480 eV, dipole correction) relaxed up to 6 Å on each side of the interface, and the same atoms of each slab alone, for up to three pairs of endings. The values are those of the pair with the highest work of separation less the cost of its two cuts, which is the potential's less what the bare slabs gain in DFT.", "check_against_measurements": {"summary": "The works were compared with published values for 30 pairs. The 6 pairs of solid elements, whose values rest on estimated surface energies, were 0.27 J/m² off (root mean square), but the 24 of a metal on a carbide, nitride or boride, mostly measured as liquid drops and then raised by 28% (the median by which the solid metals' calculated surface energies exceed their liquids' measured surface tensions), were 1.3 J/m² too high on average, and their differences hardly beat predicting none (1.15 against 1.26 J/m²). The work functions of 41 faces, nearly all of elements, were 0.31 eV off, and 0.11 eV too low on average. Works between other compounds, and the distance, are unchecked. About a fifth of the library was added after this comparison: most of its magnets, ordered alloys and semimetals, every crystal of over 24 atoms, and those with Pr, Nd or a noble gas.", "properties": {"work of separation": {"bar": "missed, with an error in a change of 1.18 J/m², against a bar of 0.45 and 1.44 for predicting no change", "least_change_taken_as_resolved": "1.45 J/m²"}, "contact potential": {"bar": "missed, with an error in a change of 0.41 eV, against a bar of 0.30 and 0.82 for predicting no change", "least_change_taken_as_resolved": "0.45 eV"}}}, "known_limit": "Where our DFT code holds a lanthanide's 4f shell in the core, it uses pslibrary's PAW files with an added f projector. That projector was set by agreement with VASP, so a repeat in VASP isn't wholly independent.", "warnings": ["The 4f electrons of Ho are held in the core, as for a trivalent atom, by pslibrary's PAW files with an added f projector that was set by agreement with VASP.", "Nothing tests whether the two crystals would react, or whether this interface could be grown. Other faces, endings or oxygen contents can give very different values."], "caution": "Some of these results are doubtful; see the notes after them.", "substrate": {"formula": "HoAs", "space_group": "Fm-3m", "lattice_lengths_A": [5.763, 5.763, 5.763], "face": "(100)", "cells_in_the_ending": 1, "outer_planes_before_relaxing": "HoAs, HoAs at 2.9 Å", "bare_work_function_eV": 4.04}, "film": {"formula": "Ta3B2", "space_group": "P4/mbm", "lattice_lengths_A": [6.169, 6.169, 3.28], "face": "(100)", "cells_in_the_ending": 1, "outer_planes_before_relaxing": "Ta, B at 0.4 Å, Ta at 1.1 Å, B at 1.8 Å", "note": "The lattice lengths are the unstrained crystal's, and the bare levels the strained film's.", "bare_work_function_eV": 4.32}, "fit": "4 cells of Ta₃B₂(100) on 5 of HoAs(100), with [012] along [01-3], in 83.0 Å² and 120 atoms; the film is strained by +4.5% and −1.8% in the plane and −0.3% along its normal", "values": {"work_of_separation_J_per_m2": 2.23, "shortest_distance_across_A": 2.62, "contact_potential_eV": 0.28}, "standard_errors": {}, "definitions": {"work_of_separation_J_per_m2": "The energy to part the interface into two relaxed slabs, with the film still strained.", "shortest_distance_across_A": "The shortest distance between an atom of the substrate and one of the film.", "contact_potential_eV": "The film's work function less the substrate's, on the bare faces that join."}, "search": ["the learned potential PET-MAD, with D3's dispersion, relaxed 30 placings of 3 pairs of endings, and has a work of separation of 2.34 J/m² for this one", "HoAs ends, before relaxing and in one cell of its face, in HoAs, HoAs at 2.9 Å", "Ta₃B₂ ends, before relaxing and in one cell of its face, in Ta, B at 0.4 Å, Ta at 1.1 Å, B at 1.8 Å", "the potential has no spin, and was given Y in place of Ho"], "other_endings": ["in the same DFT with Ta₃B₂ ending in Ta, B at 0.7 Å, Ta at 1.1 Å, Ta at 2.0 Å, which ranks 0.18 J/m² behind: contact potential −0.33 eV and work of separation 2.32 J/m² (its joined cell's furthest atom, of As, moved 1.11 Å)", "in the same DFT with Ta₃B₂ ending in B, Ta at 0.4 Å, Ta at 1.3 Å, B at 1.7 Å, which ranks 0.44 J/m² behind: contact potential +0.59 eV and work of separation 2.03 J/m² (its joined cell's furthest atom, of B, moved 0.38 Å)"], "bonding": "shortest distance across 2.62 Å (Ta–As, the film's atom first); contacts within 1.17 times their covalent radii and 0.7 Å of both atoms' shortest: Ta–As 13.2 per nm² at 2.62–3.16 Å, B–Ho 3.6 per nm² at 2.72–2.96 Å, Ta–Ho 10.8 per nm² at 2.98–3.42 Å", "structure": {"cell_A": [[4.075, 8.151, 0.0], [-8.151, 4.075, 0.0], [0.0, 0.0, 35.84]], "symbols": "Ho As Ho As Ho As Ho As Ho As Ho As Ho As Ho As Ho As Ho As Ho As Ho As Ho As Ho As Ho As Ho As Ho As Ho As Ho As Ho As Ta B Ta B Ta Ta B Ta B Ta Ta B Ta B Ta Ta B Ta B Ta Ta B Ta B Ta Ta B Ta B Ta Ta B Ta B Ta Ta B Ta B Ta Ta B Ta B Ta Ta B Ta B Ta Ta B Ta B Ta Ta B Ta B Ta Ta B Ta B Ta Ta B Ta B Ta Ta B Ta B Ta Ta B Ta B Ta", "substrate_atoms": 40, "positions_from_the_learned_potential_A": [[-2.04, 6.12, 7.04], [-4.08, 4.08, 6.89], [-4.08, 4.08, 9.84], [-2.04, 6.12, 9.87], [-2.02, 6.1, 12.68], [-4.05, 4.09, 12.63], [-4.05, 4.02, 15.33], [-2.35, 6.08, 16.42], [-2.04, 10.19, 7.04], [-4.08, 8.16, 6.89], [-4.08, 8.15, 9.84], [-2.04, 10.19, 9.87], [-2.03, 10.21, 12.75], [-4.06, 8.16, 12.67], [-3.97, 8.24, 15.44], [-1.96, 10.24, 15.72], [-6.12, 6.12, 7.04], [-0.0, 0.01, 6.89], [-0.0, 0.0, 9.84], [-6.12, 6.12, 9.87], [-6.14, 6.15, 12.76], [0.01, 0.02, 12.83], [-7.93, 4.18, 15.81], [-5.99, 6.27, 15.66], [2.04, 6.12, 7.04], [-0.0, 4.08, 6.89], [-0.0, 4.08, 9.84], [2.04, 6.12, 9.87], [2.03, 6.11, 12.78], [-0.04, 4.08, 12.92], [-0.15, 4.0, 16.19], [2.08, 6.1, 15.7], [-2.04, 2.04, 7.04], [-0.0, 8.16, 6.89], [-0.0, 8.15, 9.84], [-2.04, 2.04, 9.87], [-2.0, 2.01, 12.8], [-0.0, 8.13, 12.76], [-0.31, 8.03, 15.61], [-2.08, 1.73, 15.97], [-0.66, 3.41, 28.95], [-4.66, 10.57, 28.48], [0.96, 5.65, 28.15], [-1.35, 4.88, 27.28], [-4.72, 8.85, 26.91], [0.41, 3.77, 26.06], [1.6, 5.87, 25.65], [-2.09, 4.63, 24.94], [0.31, 5.43, 24.29], [-5.6, 8.56, 23.88], [-0.51, 3.46, 22.98], [-4.79, 10.52, 22.55], [0.97, 5.65, 21.92], [-1.47, 4.85, 21.21], [-4.68, 8.86, 20.79], [0.32, 3.75, 19.94], [1.7, 5.88, 19.6], [-2.1, 4.69, 18.71], [0.42, 5.47, 18.44], [-5.75, 8.5, 17.89], [-7.79, 4.43, 28.95], [-3.64, 7.51, 28.48], [-6.17, 6.67, 28.15], [-0.33, 1.82, 27.28], [-3.7, 5.8, 26.91], [-6.73, 4.79, 26.06], [-5.53, 6.89, 25.65], [-1.07, 1.58, 24.94], [-6.82, 6.45, 24.29], [-4.58, 5.5, 23.88], [-7.64, 4.48, 22.98], [-3.77, 7.47, 22.56], [-6.17, 6.67, 21.9], [-0.46, 1.79, 21.2], [-3.67, 5.81, 20.8], [-6.81, 4.75, 19.92], [-5.47, 6.89, 19.59], [-1.08, 1.61, 18.68], [-6.79, 6.49, 18.42], [-4.72, 5.51, 17.9], [-2.7, 9.53, 28.95], [-2.62, 4.46, 28.48], [-5.15, 3.61, 28.15], [-3.39, 10.99, 27.28], [-2.68, 2.74, 26.91], [-1.63, 9.88, 26.06], [-4.51, 3.83, 25.65], [-4.13, 10.75, 24.94], [-5.81, 3.4, 24.29], [-3.56, 2.44, 23.88], [-2.55, 9.58, 22.98], [-2.76, 4.42, 22.56], [-5.16, 3.62, 21.91], [-3.5, 10.95, 21.2], [-2.65, 2.75, 20.8], [-1.68, 9.85, 19.95], [-4.42, 3.88, 19.6], [-4.08, 10.65, 18.69], [-5.7, 3.46, 18.41], [-3.76, 2.38, 17.9], [-1.68, 6.47, 28.95], [-1.6, 1.4, 28.48], [-0.06, 8.71, 28.15], [-2.37, 7.94, 27.28], [2.42, 7.83, 26.91], [-0.61, 6.82, 26.06], [0.59, 8.92, 25.65], [-3.11, 7.69, 24.94], [-0.71, 8.49, 24.29], [1.53, 7.54, 23.88], [-1.53, 6.52, 22.98], [-1.74, 1.36, 22.56], [-0.05, 8.71, 21.91], [-2.48, 7.9, 21.2], [2.45, 7.84, 20.8], [-0.63, 6.82, 19.96], [0.69, 8.96, 19.58], [-3.03, 7.69, 18.64], [-0.55, 8.49, 18.38], [1.51, 7.48, 17.91]], "relaxed_positions_A": [[-2.04, 6.12, 7.04], [-4.08, 4.08, 6.89], [-4.08, 4.08, 9.84], [-2.04, 6.12, 9.87], [-2.04, 6.08, 12.65], [-4.06, 4.07, 12.62], [-4.13, 4.05, 15.31], [-2.36, 6.08, 16.28], [-2.04, 10.19, 7.04], [-4.08, 8.16, 6.89], [-4.08, 8.15, 9.84], [-2.04, 10.19, 9.87], [-2.04, 10.21, 12.7], [-4.07, 8.16, 12.64], [-3.97, 8.26, 15.37], [-1.97, 10.21, 15.71], [-6.12, 6.12, 7.04], [-0.0, 0.01, 6.89], [-0.0, 0.0, 9.84], [-6.12, 6.12, 9.87], [-6.15, 6.15, 12.73], [0.01, 0.02, 12.82], [-7.88, 4.2, 15.84], [-6.0, 6.31, 15.67], [2.04, 6.12, 7.04], [-0.0, 4.08, 6.89], [-0.0, 4.08, 9.84], [2.04, 6.12, 9.87], [2.02, 6.12, 12.74], [-0.04, 4.08, 12.89], [-0.19, 3.92, 16.16], [2.09, 6.12, 15.63], [-2.04, 2.04, 7.04], [-0.0, 8.16, 6.89], [-0.0, 8.15, 9.84], [-2.04, 2.04, 9.87], [-2.01, 2.01, 12.78], [-0.02, 8.13, 12.72], [-0.33, 8.01, 15.51], [-2.1, 1.72, 15.89], [-0.67, 3.42, 28.87], [-4.67, 10.58, 28.4], [0.95, 5.66, 28.08], [-1.36, 4.89, 27.2], [-4.73, 8.86, 26.84], [0.39, 3.77, 25.98], [1.59, 5.87, 25.57], [-2.1, 4.64, 24.87], [0.3, 5.44, 24.22], [-5.61, 8.56, 23.8], [-0.52, 3.47, 22.9], [-4.8, 10.53, 22.48], [0.96, 5.66, 21.84], [-1.46, 4.85, 21.12], [-4.68, 8.87, 20.72], [0.32, 3.75, 19.85], [1.66, 5.88, 19.53], [-2.1, 4.69, 18.65], [0.4, 5.48, 18.32], [-5.76, 8.54, 17.79], [-7.8, 4.44, 28.87], [-3.65, 7.52, 28.4], [-6.18, 6.68, 28.08], [-0.35, 1.83, 27.2], [-3.71, 5.8, 26.84], [-6.74, 4.79, 25.98], [-5.54, 6.89, 25.57], [-1.08, 1.58, 24.87], [-6.84, 6.46, 24.22], [-4.59, 5.51, 23.8], [-7.65, 4.49, 22.9], [-3.78, 7.48, 22.48], [-6.18, 6.68, 21.82], [-0.45, 1.8, 21.1], [-3.67, 5.83, 20.71], [-6.79, 4.78, 19.81], [-5.51, 6.91, 19.48], [-1.07, 1.61, 18.62], [-6.81, 6.5, 18.2], [-4.65, 5.54, 17.83], [-2.71, 9.53, 28.87], [-2.63, 4.46, 28.4], [-5.16, 3.62, 28.08], [-3.4, 11.0, 27.2], [-2.69, 2.75, 26.84], [-1.64, 9.89, 25.98], [-4.52, 3.84, 25.57], [-4.14, 10.75, 24.87], [-5.82, 3.4, 24.22], [-3.57, 2.45, 23.8], [-2.56, 9.58, 22.9], [-2.76, 4.43, 22.48], [-5.16, 3.63, 21.83], [-3.49, 10.97, 21.12], [-2.65, 2.76, 20.72], [-1.68, 9.87, 19.87], [-4.42, 3.88, 19.52], [-4.1, 10.68, 18.67], [-5.68, 3.49, 18.25], [-3.73, 2.38, 17.83], [-1.69, 6.48, 28.87], [-1.62, 1.41, 28.4], [-0.07, 8.71, 28.08], [-2.38, 7.94, 27.2], [2.41, 7.84, 26.84], [-0.62, 6.83, 25.98], [0.57, 8.93, 25.57], [-3.12, 7.7, 24.87], [-0.72, 8.5, 24.22], [1.52, 7.55, 23.8], [-1.54, 6.53, 22.9], [-1.75, 1.36, 22.48], [-0.05, 8.72, 21.84], [-2.48, 7.92, 21.1], [2.46, 7.85, 20.72], [-0.62, 6.83, 19.88], [0.67, 8.96, 19.51], [-3.01, 7.74, 18.57], [-0.55, 8.49, 18.28], [1.53, 7.5, 17.82]], "largest_force_eV_per_A": 0.078}, "notes_on_the_results": {"warnings": ["HoAs has few states at its Fermi level, which its faces, strain or doping can therefore move, and it's calculated without spin–orbit coupling."]}, "run_times": ["structure search with the learned potential PET-MAD and D3 (120 atoms): 206 s on 16 vCPUs (AMD EPYC).", "r²SCAN+rVV10 relaxation of a slab in our DFT code, 7 runs (40 to 120 atoms): 63 to 318 s each on 16 vCPUs (AMD EPYC, Intel Xeon).", "r²SCAN+rVV10 single point of a slab in our DFT code, 3 runs (120 atoms): 283 to 373 s each on 60 vCPUs (AMD EPYC).", "r²SCAN+rVV10 single point of a slab in our DFT code, 4 runs (40 to 80 atoms): 126 to 190 s each on 16 vCPUs (AMD EPYC, Intel Xeon)."]}